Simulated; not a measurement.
{"formula": "BiNiO4", "space_group": "I4_1md", "property": "effective masses", "method": {"name": "r²SCAN+U without spin–orbit coupling or phonons, as the bare bands' conductivity masses, averaged over each edge's carriers at 300 K", "program": "The DFT code and BoltzTraP2 26.3.1", "known_error": "We have no test on magnets, whose masses depend strongly on the functional and the U."}, "notes": ["A carrier's mass is the harmonic mean over directions.", "The distance to the next band is the least at one k-point, among the states within 0.1 eV of the edge.", "A density-of-states mass is that of one band with both spins which would hold as many carriers.", "Spin–orbit coupling on its heavy atoms can change the masses markedly.", "The moments are held in their order, which a real crystal may have lost at 300 K. Another order, even of nearly the same energy, can halve or double a heavy mass.", "These masses can depend strongly on the U, and with the same U two codes differed by a quarter in one of our tests. Real carriers in such a crystal may hop as small polarons, which are left out.", "The remaining notes are on the crystal's structure and ground state.", "In our tests on oxides, the gap in r²SCAN with a U missed measured ones by 0.5 eV on average, and was about as often too wide as too narrow.", "r²SCAN+U can choose the wrong magnetic order, or give one to a crystal that really has none."], "caution": "Some of these results are doubtful; see the notes after them.", "structure": {"cell": {"a": 6.758, "c": 6.168}, "sites": [["Bi", "4a", 0, 0, 0], ["Ni", "4a", 0, 0, 0.4934], ["O", "8b", 0, 0.3098, 0.5158], ["O", "8b", 0, 0.3132, 0.9797]], "relaxed_in": "r²SCAN+U (U = 2.4 eV on Ni)", "starting_structure": "a calculated one from the Alexandria database"}, "values": {"electron_mass_mₑ": 0.5, "electron_masses_by_direction_mₑ": {"in the ab plane": 0.52, "along c": 0.47}, "electron_density_of_states_mass_mₑ": 0.3, "effective_density_of_conduction_states_at_300_K_per_cm3": 4.2e+18, "conduction_bottom_at": "Γ", "distance_to_the_next_conduction_band_of_its_spin_eV": 0.24, "distance_to_the_conduction_bottom_of_the_other_spin_eV": 0.04, "hole_mass_mₑ": 1.9, "hole_masses_by_direction_mₑ": {"in the ab plane": 2.1, "along c": 1.6}, "hole_density_of_states_mass_mₑ": 1.2, "effective_density_of_valence_states_at_300_K_per_cm3": 3.4e+19, "valence_top_at": "Γ", "distance_to_the_next_valence_band_of_its_spin_eV": 0.25, "distance_to_the_valence_top_of_the_other_spin_eV": 0.32}, "ground_state": {"method": "r²SCAN+U", "program": "dft", "energy_above_hull_meV_per_atom": 97, "magnetic_order": "ferromagnetic"}, "notes_on_the_results": {"notes": ["The gap of these bands, 0.30 eV, is well under HSE06's, 1.00, but HSE06 can overstate the gaps of such compounds, so either may be the nearer.", "The real crystal may be a metal, without these band edges."]}, "run_times": {"this_property": ["r²SCAN+U single point with band energies, 6 runs (12 atoms, 256 k-points, spin-polarised): from 13 s (bands at 49 k-points) to 61 s (bands at 320 k-points) on 16 vCPUs, summing to 3.1 min.", "BoltzTraP2, band interpolation and Boltzmann transport (12 atoms, 7 bands, 343 irreducible k-points): 15 s on 4 vCPUs (AMD EPYC).", "Together these used 51 vCPU-minutes."]}}